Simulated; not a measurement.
{"formula": "CsNaRuF6", "space_group": "P312", "property": "magnetic ordering temperature, exchange couplings and magnons", "method": {"name": "r²SCAN fit to collinear orders' energies, with a classical Monte Carlo", "program": "The DFT code and UppASD 6.0.2", "known_error": "On insulators in our tests, it came within a quarter of the measured ordering temperature for 8 of 17, and was mostly too high."}, "notes": ["These values belong to the calculated collinear order, which may well not be the real one, and another order would have others.", "The couplings are from the energies of collinear orders, with the relaxed crystal held. 14 runs were made, in cells of up to 36 atoms. The k-meshes have 32 to 75 points.", "The remaining notes are on the crystal's structure and ground state.", "r²SCAN can choose the wrong magnetic order, or give one to a crystal that really has none."], "caution": "Some of these results are doubtful; see the notes after them.", "structure": {"cell": {"a": 5.753, "c": 6.276}, "sites": [["Cs", "1a", 0, 0, 0], ["Na", "1d", "1/3", "2/3", 0.5], ["Ru", "1f", "2/3", "1/3", 0.5], ["F", "6l", 0.3962, 0.0469, 0.671]], "relaxed_in": "r²SCAN", "starting_structure": "a calculated one from the Alexandria database"}, "values": {"curie_temperature_K": null}, "ground_state": {"method": "r²SCAN", "program": "dft", "energy_above_hull_meV_per_atom": 29, "magnetic_order": "ferromagnetic", "kind_of_order_is_decided_in_this_method": false}, "notes_on_the_results": {"notes": ["Those differ slightly, which adds to the error of any difference between the runs, and can by itself fail a check.", "The fit is too poor for any of the figures below to be given as a value. Such a misfit comes from couplings of more than two spins, from orbitals that are filled differently in different orders, or from longer couplings than could be fitted.", "They are fitted to E = −Σ J e·e over pairs of unit vectors, so a positive J favours parallel spins. There are 4 couplings, out to 8.5 Å, which take in those of longer bonds. Of the couplings, 3 are too small to tell from none, and taken as none. The fit misses the energies by 0.03 meV per spin, where those energies span 0.09 meV per spin. The spins are Ru 2.0 μB, by the orders' net moments.", "No coupling reaches 0.01 meV, so its spins are as good as free, and there are no values.", "The remaining notes are on the crystal's structure and ground state.", "The magnetic order is undecided, since the lowest states are too close to rank with confidence.", "Without a U, the gap in r²SCAN of a compound with moments on an open d shell can be several times too narrow.", "The ground state leaves out spin–orbit coupling, which is strong on Ru, and can change or remove the moments, and with them the order and any gap."]}, "run_times": {"this_property": ["r²SCAN single point, 2 runs (18 atoms, 75 k-points, spin-polarised): 44 to 72 s each on 4 vCPUs (Intel Xeon).", "r²SCAN single point, 12 runs (spin-polarised): from 15 s (36 atoms, 32 k-points) to 3.2 min (36 atoms, 36 k-points) on 16 vCPUs, summing to 13 min.", "Together these used 3.6 vCPU-hours."]}}